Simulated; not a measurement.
{"film": "Ru", "face": "Ru(0001)", "precursor": "Ru(acac)2(CO)2", "co_reactants": ["CH3CH2I", "H2"], "abbreviations": {"Hacac": "acetylacetone (enol), C5H8O2", "acac": "acetylacetonate, C5H7O2"}, "about": "A calculated cycle of thermal atomic layer deposition (ALD), in growth on one face of the film itself, so it says nothing of nucleation on another material. Its values are calculated, and use a measurement only where they say so. The precursor and the process may never have been tried, and volatility wasn't calculated. * marks an adsorbed species, (g) a gas and (s) a solid. Formulas show which atoms are joined, and no multiple bonds.", "caveat": "In rev-vdW-DF2's tests of this slab with Cl, CO and an adatom, a finer k-mesh than the energies' moved an energy of adsorption by up to 0.01 eV (0.5%), a wider cell (where the site was the same) by 0.01 eV (0.6%), and more held layers by 0.07 eV (3.3%), where the percentages are of those energies' mean size.", "series": ["Thermal ALD on Ru(0001) with CH3CH2I and then H2, in which the metal's precursor changes", "Thermal ALD on Ru(0001) from Ru(acac)2(CO)2, in which the co-reactant changes", "Thermal ALD from Ru(acac)2(CO)2 and CH3CH2I and then H2, in which the film or its face changes"], "conditions": "Ru(acac)2(CO)2 at 10 Pa for 2 s, then CH3CH2I at 100 Pa for 10 s, then H2 at 100 Pa for 10 s, each followed by 5 s in vacuum.", "method": {"slab": "The slab was cut from the crystal at rev-vdW-DF2's lattice (a = 2.711, c = 4.276 Å), and is 6.4 Å thick, with its lowest 50% of atoms held.", "dft": "Plane-wave PAW DFT in our DFT code. Each adsorbed fragment and each step was calculated alone on a slab about 11 to 14 Å wide. Learned potentials proposed poses and paths, and rev-vdW-DF2 gave the structures and the adsorbates' harmonic vibrations. r²SCAN+rVV10, optB88-vdW and RPBE are single points on those. optB88-vdW is close kin to rev-vdW-DF2, so their agreement shows little. RPBE has no dispersion, and can leave a molecule unbound on those structures, which acts as a false barrier to its landing, so its kinetics means little for bulky precursors.", "network": "The steps were listed by rule: the loss of each ligand, the scissions of small fragments, chosen transfers of H and of ligands, and the ways to volatile products. A step outside that list may be faster. A metal complex or silane that any of our cycles doses is taken only in the pose in which it lands, even where a step makes it on the face. Some have a form that is lower by 0.2 to about 2 eV, so such a step can be far too slow. A larger ligand breaks down only by the one or two routes that a rough search with the learned potential PET-MAD found easiest, and takes H in one order. That choice matters: for one Ru precursor, adding other cycles' carbon fragments cut the growth 7 to 600 times, and the precursor's own deposition thousands of times.", "rates": "Harmonic transition-state theory, on the adsorbates' own modes less a saddle's lowest, with those under 50 cm⁻¹ raised to that, and ideal gases with their full entropy. There's no tunnelling, and equivalent paths count once. Diffusion and a molecule's landing in its adsorbed state are assumed to have no barrier. An atom joins or leaves a solid, with no barrier, as a bare adatom. On a flat face a lone one usually lies well above the solid, so the last ligand may leave more easily at a real step or island. A metal atom can also do so with one of the face's O, as at a kink, and in a further run with one halogen. Either can give etching, which may or may not be real. Where DFT's layers of a compound film's own elements, or of Al or Zn, gather into islands, atoms also pass straight between those and the solids, which can speed etching as well as growth, though a step's values are a lone adatom's. Other atoms first have to leave theirs.", "simulation": "Our own mean-field rate equations, with 15 sites a nm² and nothing fitted to measurements, ran from the clean face for up to 100 cycles. Residues can go on building up for thousands, so even a growth that isn't marked as still changing may later fall, or stop. By-products never return, one with a metal, Si or B but no C or H leaves no faster than its vapour pressure in that functional allows (where it isn't also a reactant, and the calculated solids and 100 Pa of O2 can make it up; RPBE's is often many powers of ten above the others', and can give false etching), and the face keeps its structure. In a cycle, residues stay on top and block the face, and a solid that their chemical potentials favour is only noted. The precursor was also run by itself, on the steps that all its cycles on this face share, and once more with its metal's carbides, nitrides, oxides and phosphides free to grow and one atomic layer of the film within reach. Any carbon of its own can also become graphite, with no barrier, in a third such run, and in no other. In those three its own O, and its N except on a nitride, are crowded as its other fragments are. No other solid has a surface of its own, so the model can miss the growth of an oxide that ends a real window. The cycles ended sooner only where they repeated exactly, or were very slow to integrate. Any others are marked as still changing if their deposit varied by over 5% plus 0.005 atoms a nm² in the last 30, unless they swing. A swing's mean can depend on the time steps. Bare foreign adatoms that are under 1e-20 a site name no solid, unless the face also holds islands of them, or bare carbon chains.", "crowding": "A fragment's binding weakens as in DFT's layers of it, or of one with the same two or more atoms other than H, and steeply beyond the densest, which a small cell can make too sharp for a large ligand. Any other, and NH3, is raised by the layer's spreading pressure times its van der Waals footprint, and if it's volatile by at most its binding. Any attraction in DFT's layers is left out, unless single atoms gather into islands. A gas with a calculated vapour pressure counts as volatile above 1e-4 Pa, a sharp switch that can itself start or stop the growth. Only this cycle's own layers lend their curves, so another cycle on this face may crowd the same fragment differently. A molecule that may lie on top of the layer takes almost no room, so one that evaporates slowly can pile up past a layer. A metal complex's saddle is raised as its reactants are, and any other by the mean of its two sides. There are no hydrogen bonds between unlike species, so NH3 and H2O are hindered too much. In 5678 of our rev-vdW-DF2 calculations of a fragment or a saddle in a layer of another, made after this rule was chosen, the mean rise was 0.52 eV, and 0.80 eV by this rule, whose mean error was 0.50 eV (77% of the rises' mean size). 40% of those layers were of O, CO, Cl or F, and 75% on pure metals. A full layer can jam, since a step's products need their whole size in it, which can give a false lack of growth. Growth can be very sensitive to those sizes: making one residue 7% smaller cut one cycle's a hundredfold, and giving fragments that differ only in H their own sizes, in place of one, moved some onsets by over 200 K, in several functionals alike. The model also assumes that H crowds only H, that bare metal atoms crowd only each other, that a co-reactant's own O, N, halogen, Si, B, Al or Zn species crowd only each other (but for O beside a halide or oxide precursor), and that all the rest crowd each other. In DFT's layers those groups do crowd each other. The assumption stands in for a real layer's defects and for reactions on top of it, so the groups' amounts can add up to more than a real face holds. One further run has a single group. Where a layer was calculated in two cells, and its lone fragment binds more strongly in the wider one than in the narrower, that gain is left out, as is any smaller repulsion."}, "checks_against_measurements": ["This model missed our pass mark against published processes (70% of each outcome right, and temperatures within 50 K, better than guessing their median and 75% in order). So did an earlier version, whose cases guided its changes. It ran at its own doses, on flat faces, and is fitted to no case, but wasn't built blind to any. Growth counted, self-limited or not, at any temperature that the paper tried, unless one foreign solid stayed favoured. The figures are rev-vdW-DF2's. Its new cases are too few for a pass. Of 6 processes that grew the metal, it grew it in 3, but all of those are just old cases with one more dose. In 6 that grew an oxide or a nitride, it grew no metal, but nothing else either. For 7 precursors, its temperatures of decomposition were a mean 219 K from the published ones (42% of the absolute temperature; +162 K with its sign), or 120 K (23%; +40 K) if their carbon can become graphite, against 85 K for guessing their median. Many of the published ones are only upper bounds, and one is disputed. On the old cases, which are no test of the changes, it grew the metal in 19 of the 24 that did (RPBE in 4, and rev-vdW-DF2 in 2 if every adsorbate crowds every other), and wrongly in 3 of the 11 that didn't. It was off by 78 K (16%; +58 K) in 18 lowest reported temperatures of growth, against 47 K for guessing, and by 267 K (50%; +255 K) in 8 of decomposition, or 126 K (24%; +37 K) with graphite, against 86 K. Temperatures outside 50 to 650 °C count as those ends, and without graphite 9 of the 15 precursors didn't decompose below 650 °C. Most of the processes that grew the metal burn the ligands of Ru, Rh or Ir, and none confirms the model's growth from a chloride, or of a silicide or an aluminide.", "Against the tabulated enthalpies of 26 whole reactions of 12 precursors (halides, carbonyls and RuO₄), for each molecule of precursor, the mean absolute error was 1.57 eV (47% of the mean size) in rev-vdW-DF2, 1.59 (47%) in r²SCAN+rVV10, 1.94 (57%) in optB88-vdW and 1.76 (52%) in RPBE. Every one was too far uphill in every method, so the methods' spread doesn't show this error. VASP repeated three of them in all but RPBE, and was a further 0.05 to 0.36 eV uphill (2% to 13% of the error). In rev-vdW-DF2, 93 differences between them of over 0.3 eV (5.1 on average) were 15% off, and 95% had the right sign. So rev-vdW-DF2 missed our pass mark (0.5 eV and 15%). For 3 that burn two precursors' ligands, the mean absolute error was 5.53 eV (8.9% of the mean size) in rev-vdW-DF2, 4.46 (7.1%) in r²SCAN+rVV10, 5.67 (9.1%) in optB88-vdW and 4.88 (7.8%) in RPBE. So rev-vdW-DF2 missed our pass mark (the same).", "Against 15 barriers of small molecules on Ru, Rh, Ir and NiAl, derived from measurements (three are those of functionals that match molecular beams, one of them RPBE), the mean absolute error was 0.41 eV (46% of the mean size) in rev-vdW-DF2, 0.50 (55%) in r²SCAN+rVV10, 0.35 (39%) in optB88-vdW and 0.16 (18%) in RPBE. On average rev-vdW-DF2 put the 7 from the gas 0.56 eV (77%) too low, the 5 splittings on the surface 0.29 eV (31%) too low and the 3 recombinations 0.28 eV (22%) too high. In rev-vdW-DF2, 29 differences between them of over 0.2 eV (0.87 on average) were 58% off, and 86% had the right sign. So rev-vdW-DF2 missed our pass mark (0.2 eV and 25%, with differences under 50% off and 85% right in sign). RPBE met it. Trends between faces are barely tested. No measured case had a halogen, a precursor or a large ligand, or was on Mo or a silicide.", "Against 9 binding energies of H, O and small molecules on Ru, Rh and Ir, derived from measurements, the mean absolute error was 0.33 eV (29% of the mean size) in rev-vdW-DF2, 0.49 (43%) in r²SCAN+rVV10, 0.33 (29%) in optB88-vdW and 0.29 (25%) in RPBE. In rev-vdW-DF2, all of them were too strong. RPBE's error is mostly that of NH₃ and two alkanes, which it binds too weakly or not at all. In rev-vdW-DF2, 7 differences between them of over 0.2 eV (0.61 on average) were 25% off, and 100% had the right sign. So rev-vdW-DF2 missed our pass mark (0.2 eV and 25%, with differences under 50% off and 85% right in sign). Trends between faces are barely tested. No measured case had a halogen, a precursor or a large ligand, or was on Mo or a compound."], "this_network": {"fragments": 70, "steps": {"with a saddle": 95, "with no saddle on their lowest proposed path": 3, "with an estimated top": 4, "dropped, since a fragment of theirs falls apart by itself": 2}, "layers": 12}, "how_steps_are_given": "Each functional's list is the reaction energy and the barrier (electronic, in eV), and log10 of the rate constant per second at 200, 300 and 400 °C. All are for the bare face, and count from reactants that lie apart, so crowding changes them. A rate is the constant times each reactant's coverage, and a landing's is for one site at its dose's pressure. The bonds and the prefactor are rev-vdW-DF2's, and the prefactor goes with the electronic barrier at 300 °C. The lists of fastest steps rank only scissions, chosen transfers and desorption, and not additions or most other reverse steps, which may be faster.", "cycle": {"simulation": "rev-vdW-DF2's at 300 °C", "outcome": "self-limited growth, with solid C favoured", "its last cycle's balance for each Ru atom, to two figures, without traces but with side reactions, which an endless supply of gas can make huge": "Ru(acac)2(CO)2(g) + 0.33 CH3CH2I(g) + 1.8 H2(g) → Ru(s) + 1.9 C2H4(g) + 6 CO(g) + 0.16 I2(g) + 3 CH4(g)", "route": "One closed route along that cycle's net flows, for one unit of Ru. Others run beside it, so its net reaction needn't be the balance. On balance this route takes up no CH3CH2I and H2.", "net": {"reaction": "Ru(acac)2(CO)2(g) → Ru(s) + 5/2 C2H4(g) + 6 CO(g) + CH4(g)", "electronic energy, and free energy at 200, 300 and 400 °C with each gas at 1 bar, in eV": {"rev-vdW-DF2": [7.99, 0.98, -0.33, -1.63], "r²SCAN+rVV10": [8.76, 1.76, 0.45, -0.85], "optB88-vdW": [7.8, 0.79, -0.52, -1.81], "RPBE": [5.91, -1.09, -2.4, -3.7]}, "agreement": "The functionals disagree on the sign at 300 °C, where they differ by up to 2.85 eV, or 308% of its mean size.", "by_other_methods": {"about": "Enthalpy at 298 K, partly from measurement. The gases and the solid's free atoms are in each method, in Gaussians, with rev-vdW-DF2's vibrations. The atoms condense by their elements' measured enthalpies of sublimation (CRC Handbook, 2000), and a compound forms from its elements in rev-vdW-DF2. It has no spin–orbit coupling, whose lowering of a heavy atom would put deposition further downhill. No rate or simulation uses it. Against the tabulated enthalpies of 12 reductions of gaseous halides and oxides by H₂, the mean absolute error was 0.46 eV (20% of the mean size) in ωB97M-V, 0.55 (23%) in ωB97M(2) and 0.35 (15%) in CCSD(T). So ωB97M-V missed our pass mark (0.5 eV and 15%). On the 26 reactions by which the slabs' methods were checked, the mean absolute error was 0.72 eV (21% of the mean size) in ωB97M-V, 0.85 (25%) in ωB97M(2) and 0.32 (9.4%) in CCSD(T). On the 3 that burn ligands, the mean absolute error was 1.68 eV (2.7% of the mean size) in ωB97M-V, 1.68 (2.7%) in ωB97M(2) and 0.32 (2.1%) in CCSD(T) (on the 1 that gave a value). No scored case had Rh or Ir.", "enthalpy_at_25_°C_eV": {"CCSD(T)": 4.84, "ωB97M-V": 4.9, "ωB97M(2)": 5.48}}}, "doses": [{"dose": "Ru(acac)2(CO)2", "sum": "Ru(acac)2(CO)2(g) → Ru(s) + 6 CO(g) + 21/4 H2(g) + 5/2 CHC* + CH*", "steps": [{"step": "Ru(acac)2(CO)2(g) → Ru(acac)2(CO)2*", "rev-vdW-DF2": [-2.88, 0.0, 3.6, 3.6, 3.6], "r²SCAN+rVV10": [-3.7, 0.0, 3.6, 3.6, 3.6], "optB88-vdW": [-2.76, 0.0, 3.6, 3.6, 3.6], "RPBE": [0.52, 0.52, -9.6, -8.7, -8.1]}, {"step": "Ru(acac)2(CO)2* → Ru(CH3C(O)CHC(CH2)O)(acac)(CO)2* + H*", "rev-vdW-DF2": [-1.63, 0.04, 13.0, 13.1, 13.1], "r²SCAN+rVV10": [-1.8, 0.05, 13.0, 13.1, 13.1], "optB88-vdW": [-1.52, 0.07, 13.0, 13.0, 13.0], "RPBE": [-0.78, 0.06, 13.0, 13.0, 13.1], "bonds_at_the_saddle": "C–H 1.41 Å", "log10_prefactor": 13.4}, {"step": "Ru(CH3C(O)CHC(CH2)O)(acac)(CO)2* → Ru(acac)(CO)2* + CH3C(O)CHC(CH2)O*", "note": "Its lowest proposed path had no saddle. Any further barrier is the height of a pose on that path over the lowest one.", "rev-vdW-DF2": [-0.63, 0.51, 7.4, 8.4, 9.0], "r²SCAN+rVV10": [-0.58, 0.58, 6.7, 7.7, 8.5], "optB88-vdW": [-0.45, 0.52, 7.3, 8.3, 8.9], "RPBE": [-0.52, 0.57, 6.7, 7.8, 8.5], "log10_prefactor": 12.8}, {"step": "Ru(acac)(CO)2* → Ru(acac)(CO)* + CO*", "rev-vdW-DF2": [0.14, 0.37, 10.6, 11.3, 11.9], "r²SCAN+rVV10": [0.18, 0.37, 10.5, 11.3, 11.8], "optB88-vdW": [-0.04, 0.27, 11.5, 12.1, 12.5], "RPBE": [-0.89, 0.07, 13.0, 13.1, 13.1], "bonds_at_the_saddle": "Ru–C 2.89 Å", "log10_prefactor": 14.5}, {"step": "Ru(acac)(CO)* → Ru(acac)* + CO*", "rev-vdW-DF2": [0.16, 0.18, 10.5, 10.7, 10.9], "r²SCAN+rVV10": [0.18, 0.18, 11.6, 11.6, 11.6], "optB88-vdW": [0.14, 0.27, 9.5, 9.9, 10.2], "RPBE": [0.0, 0.83, 3.6, 5.0, 6.0], "bonds_at_the_saddle": "Ru–C 2.34 Å", "log10_prefactor": 12.3}, {"step": "Ru(acac)* → Ru(CH3C(O)CHC(CH2)O)* + H*", "rev-vdW-DF2": [-0.72, 0.23, 10.7, 10.9, 11.0], "r²SCAN+rVV10": [-0.91, 0.08, 12.4, 12.2, 12.1], "optB88-vdW": [-0.56, 0.43, 8.6, 9.2, 9.5], "RPBE": [0.11, 1.06, 1.9, 3.6, 4.8], "bonds_at_the_saddle": "C–H 1.39 Å", "log10_prefactor": 12.9}, {"step": "Ru(CH3C(O)CHC(CH2)O)* → Ru* + CH3C(O)CHC(CH2)O*", "rev-vdW-DF2": [-0.05, 0.51, 7.1, 8.0, 8.7], "r²SCAN+rVV10": [-0.1, 0.51, 7.1, 8.0, 8.7], "optB88-vdW": [0.04, 0.51, 7.1, 8.0, 8.7], "RPBE": [0.18, 0.55, 6.7, 7.7, 8.4], "bonds_at_the_saddle": "Ru–O 2.33 Å", "log10_prefactor": 12.5}, {"step": "CH3C(O)CHC(CH2)O* → CH2C(O)CHC(CH2)O* + H*", "times": "2", "rev-vdW-DF2": [-0.6, 0.17, 11.9, 12.1, 12.2], "r²SCAN+rVV10": [-0.65, 0.18, 11.8, 12.0, 12.1], "optB88-vdW": [-0.53, 0.25, 11.0, 11.3, 11.5], "RPBE": [-0.47, 0.27, 10.9, 11.2, 11.4], "bonds_at_the_saddle": "C–H 1.44 Å", "log10_prefactor": 13.5}, {"step": "CH2C(O)CHC(CH2)O* → CH2C(O)CHC(CH)O* + H*", "times": "2", "rev-vdW-DF2": [0.43, 0.96, 4.6, 6.2, 7.2], "r²SCAN+rVV10": [0.42, 0.98, 4.4, 6.0, 7.1], "optB88-vdW": [0.56, 1.09, 3.3, 5.0, 6.3], "RPBE": [0.59, 1.13, 2.9, 4.7, 6.0], "bonds_at_the_saddle": "C–H 1.65 Å", "log10_prefactor": 14.6}, {"step": "CH2C(O)CHC(CH)O* → CH2C(O)CHC(C)O* + H*", "times": "2", "rev-vdW-DF2": [-0.2, 0.45, 9.4, 10.1, 10.6], "r²SCAN+rVV10": [-0.29, 0.41, 9.9, 10.5, 10.9], "optB88-vdW": [-0.16, 0.5, 8.9, 9.7, 10.2], "RPBE": [-0.2, 0.45, 9.4, 10.1, 10.5], "bonds_at_the_saddle": "C–H 1.62 Å", "log10_prefactor": 14.0}, {"step": "CH2C(O)CHC(C)O* → CH2C(CH)O* + CCO*", "times": "2", "rev-vdW-DF2": [0.13, 0.92, 5.1, 6.7, 7.9], "r²SCAN+rVV10": [0.21, 1.06, 3.6, 5.5, 6.9], "optB88-vdW": [0.12, 0.91, 5.2, 6.8, 8.0], "RPBE": [-0.25, 0.66, 7.9, 9.1, 9.9], "bonds_at_the_saddle": "C–C 1.93 Å", "log10_prefactor": 14.9}, {"step": "CH2C(CH)O* → CH2C(C)O* + H*", "times": "2", "rev-vdW-DF2": [-0.27, 0.37, 10.2, 10.7, 11.1], "r²SCAN+rVV10": [-0.33, 0.36, 10.3, 10.8, 11.2], "optB88-vdW": [-0.23, 0.41, 9.7, 10.3, 10.8], "RPBE": [-0.22, 0.41, 9.7, 10.3, 10.8], "bonds_at_the_saddle": "C–H 1.61 Å", "log10_prefactor": 14.0}, {"step": "CH2C(C)O* → CCO* + CH2*", "times": "2", "rev-vdW-DF2": [-0.27, 0.54, 8.8, 9.7, 10.3], "r²SCAN+rVV10": [-0.24, 0.63, 7.9, 9.0, 9.7], "optB88-vdW": [-0.24, 0.61, 8.1, 9.1, 9.8], "RPBE": [-0.49, 0.41, 10.3, 10.9, 11.3], "bonds_at_the_saddle": "C–C 1.91 Å", "log10_prefactor": 14.5}, {"step": "CCO* → CO* + C*", "times": "4", "rev-vdW-DF2": [-0.63, 0.38, 9.0, 9.6, 10.0], "r²SCAN+rVV10": [-0.81, 0.31, 9.7, 10.2, 10.6], "optB88-vdW": [-0.62, 0.43, 8.4, 9.2, 9.7], "RPBE": [-0.59, 0.44, 8.4, 9.1, 9.6], "bonds_at_the_saddle": "C–C 1.76 Å", "log10_prefactor": 13.0}, {"step": "CO* → CO(g)", "times": "6", "rev-vdW-DF2": [2.03, 2.03, -5.3, -1.7, 0.8], "r²SCAN+rVV10": [2.22, 2.22, -7.3, -3.4, -0.6], "optB88-vdW": [1.99, 1.99, -4.8, -1.3, 1.1], "RPBE": [1.65, 1.65, -1.2, 1.7, 3.7], "log10_prefactor": 16.2}, {"step": "CH2* → CH* + H*", "times": "2", "rev-vdW-DF2": [-0.59, 0.07, 12.9, 12.9, 13.0], "r²SCAN+rVV10": [-0.65, 0.06, 13.0, 13.0, 13.0], "optB88-vdW": [-0.57, 0.08, 12.7, 12.8, 12.8], "RPBE": [-0.55, 0.07, 12.8, 12.9, 12.9], "bonds_at_the_saddle": "C–H 1.50 Å", "log10_prefactor": 13.5}, {"step": "C* + H* → CH*", "times": "3/2", "rev-vdW-DF2": [-0.05, 0.79, 4.9, 6.4, 7.5], "r²SCAN+rVV10": [0.04, 0.86, 4.2, 5.8, 7.0], "optB88-vdW": [-0.11, 0.79, 5.0, 6.4, 7.5], "RPBE": [-0.12, 0.78, 5.1, 6.6, 7.6], "bonds_at_the_saddle": "C–H 1.62 Å", "log10_prefactor": 13.4}, {"step": "CH* + C* → CHC*", "times": "5/2", "rev-vdW-DF2": [0.3, 1.35, -1.4, 1.1, 2.9], "r²SCAN+rVV10": [0.41, 1.48, -2.8, 0.0, 1.9], "optB88-vdW": [0.32, 1.36, -1.5, 1.1, 2.8], "RPBE": [0.26, 1.31, -0.9, 1.5, 3.2], "bonds_at_the_saddle": "C–C 2.12 Å", "log10_prefactor": 13.0}, {"step": "2 H* → H2*, with no saddle by assumption", "times": "21/4", "note": "Many starts of H2* fell apart as they relaxed on the learned potential PET-MAD, so the simulation lets it split and rejoin with no saddle, beside any path that has one. DFT didn't test that.", "reaction_energy_eV": {"rev-vdW-DF2": 0.71, "r²SCAN+rVV10": 0.77, "optB88-vdW": 0.67, "RPBE": 0.66}}, {"step": "H2* → H2(g)", "times": "21/4", "rev-vdW-DF2": [0.52, 0.52, 9.1, 9.9, 10.5], "r²SCAN+rVV10": [0.69, 0.69, 7.3, 8.5, 9.3], "optB88-vdW": [0.44, 0.44, 9.9, 10.6, 11.1], "RPBE": [0.28, 0.28, 11.6, 12.0, 12.3], "log10_prefactor": 14.5}, {"step": "Ru* → Ru(s)", "reaction_energy_eV": {"rev-vdW-DF2": -1.34, "r²SCAN+rVV10": -1.37, "optB88-vdW": -1.26, "RPBE": -1.24}}]}, {"dose": "H2", "sum": "21/4 H2(g) + 5/2 CHC* + CH* → 5/2 C2H4(g) + CH4(g)", "steps": [{"step": "H2(g) → H2*", "times": "21/4", "rev-vdW-DF2": [-0.52, 0.0, 5.8, 5.7, 5.7], "r²SCAN+rVV10": [-0.69, 0.0, 5.8, 5.7, 5.7], "optB88-vdW": [-0.44, 0.0, 5.8, 5.7, 5.7], "RPBE": [-0.28, 0.0, 5.8, 5.7, 5.7]}, {"step": "H2* → 2 H*, with no saddle by assumption", "times": "21/4", "note": "Many starts of H2* fell apart as they relaxed on the learned potential PET-MAD, so the simulation lets it split and rejoin with no saddle, beside any path that has one. DFT didn't test that.", "reaction_energy_eV": {"rev-vdW-DF2": -0.71, "r²SCAN+rVV10": -0.77, "optB88-vdW": -0.67, "RPBE": -0.66}}, {"step": "CHC* + H* → CH2C*", "times": "5/2", "rev-vdW-DF2": [0.1, 0.9, 3.8, 5.4, 6.6], "r²SCAN+rVV10": [0.18, 0.94, 3.3, 5.1, 6.3], "optB88-vdW": [-0.03, 0.91, 3.7, 5.4, 6.6], "RPBE": [-0.05, 0.89, 3.9, 5.6, 6.8], "bonds_at_the_saddle": "C–H 1.48 Å", "log10_prefactor": 13.4}, {"step": "CH2C* + H* → CH2CH*", "times": "5/2", "rev-vdW-DF2": [0.52, 0.62, 6.5, 7.7, 8.5], "r²SCAN+rVV10": [0.57, 0.66, 6.1, 7.3, 8.2], "optB88-vdW": [0.5, 0.62, 6.5, 7.7, 8.5], "RPBE": [0.49, 0.6, 6.7, 7.8, 8.6], "bonds_at_the_saddle": "C–H 1.52 Å", "log10_prefactor": 13.1}, {"step": "CH2CH* + H* → C2H4*", "times": "5/2", "rev-vdW-DF2": [0.31, 0.59, 6.7, 7.9, 8.7], "r²SCAN+rVV10": [0.35, 0.62, 6.4, 7.6, 8.4], "optB88-vdW": [0.27, 0.59, 6.7, 7.9, 8.7], "RPBE": [0.28, 0.58, 6.8, 8.0, 8.7], "bonds_at_the_saddle": "C–H 1.57 Å", "log10_prefactor": 13.1}, {"step": "C2H4* → C2H4(g)", "times": "5/2", "rev-vdW-DF2": [1.45, 1.45, 1.4, 4.1, 6.0], "r²SCAN+rVV10": [1.72, 1.72, -1.5, 1.7, 3.9], "optB88-vdW": [1.28, 1.28, 3.3, 5.6, 7.3], "RPBE": [0.53, 0.53, 11.2, 12.2, 12.9], "log10_prefactor": 16.9}, {"step": "CH* + H* → CH2*", "rev-vdW-DF2": [0.59, 0.66, 6.1, 7.4, 8.2], "r²SCAN+rVV10": [0.65, 0.71, 5.5, 6.9, 7.8], "optB88-vdW": [0.57, 0.66, 6.1, 7.4, 8.2], "RPBE": [0.55, 0.62, 6.5, 7.7, 8.5], "bonds_at_the_saddle": "C–H 1.50 Å", "log10_prefactor": 13.1}, {"step": "CH2* + H* → CH3*", "rev-vdW-DF2": [0.19, 0.63, 6.2, 7.4, 8.3], "r²SCAN+rVV10": [0.24, 0.67, 5.7, 7.0, 7.9], "optB88-vdW": [0.13, 0.62, 6.3, 7.5, 8.4], "RPBE": [0.12, 0.6, 6.5, 7.7, 8.5], "bonds_at_the_saddle": "C–H 1.59 Å", "log10_prefactor": 12.9}, {"step": "CH3* + H* → CH4*", "rev-vdW-DF2": [0.52, 1.16, 1.8, 4.1, 5.7], "r²SCAN+rVV10": [0.67, 1.28, 0.6, 3.1, 4.8], "optB88-vdW": [0.31, 1.06, 2.9, 5.0, 6.5], "RPBE": [-0.01, 0.96, 4.0, 5.9, 7.2], "bonds_at_the_saddle": "C–H 1.56 Å", "log10_prefactor": 14.3}, {"step": "CH4* → CH4(g)", "rev-vdW-DF2": [0.13, 0.13, 11.4, 11.4, 11.4], "r²SCAN+rVV10": [0.18, 0.18, 10.8, 10.9, 11.0], "optB88-vdW": [0.16, 0.16, 10.9, 11.1, 11.1], "RPBE": [-0.11, 0.0, 13.0, 13.1, 13.1], "log10_prefactor": 12.5}]}]}, "competing_reactions": {"fastest_steps_of_each_reactant_and_ligand": {"Ru(acac)2(CO)2*": [{"step": "Ru(acac)2(CO)2* → Ru(CH3C(O)CHC(CH2)O)(acac)(CO)2* + H*", "values": "as above"}, {"step": "Ru(acac)2(CO)2* → Ru(acac)2(CO)* + CO*", "rev-vdW-DF2": [-1.41, 0.1, 11.3, 11.6, 11.8], "r²SCAN+rVV10": [-1.51, 0.24, 9.8, 10.4, 10.8], "optB88-vdW": [-1.33, 0.02, 12.2, 12.3, 12.4], "RPBE": [-0.73, 0.04, 12.0, 12.2, 12.3], "bonds_at_the_saddle": "Ru–C 2.38 Å", "log10_prefactor": 12.5}, {"step": "Ru(acac)2(CO)2* → Ru(acac)(CO)2* + acac*", "note": "Its top is the highest of several saddles.", "rev-vdW-DF2": [-1.73, 0.7, 5.7, 7.0, 8.0], "r²SCAN+rVV10": [-1.67, 0.76, 5.0, 6.5, 7.6], "optB88-vdW": [-1.52, 0.62, 6.5, 7.7, 8.6], "RPBE": [-0.88, 0.78, 4.8, 6.3, 7.4], "bonds_at_the_saddle": "Ru–O 2.09 Å", "log10_prefactor": 13.2}, {"step": "Ru(acac)2(CO)2* → Ru(acac)2(CO)2(g)", "rev-vdW-DF2": [2.88, 2.88, -10.0, -4.5, -0.7], "r²SCAN+rVV10": [3.7, 3.7, -18.8, -11.7, -6.8], "optB88-vdW": [2.76, 2.76, -8.8, -3.5, 0.2], "RPBE": [-0.52, 0.0, 13.0, 13.1, 13.1], "log10_prefactor": 20.8}], "CH3CH2I*": [{"step": "CH3CH2I* → C2H5* + I*", "note": "In DFT further bonds parted beyond its top.", "rev-vdW-DF2": [-1.63, 0.1, 12.6, 12.7, 12.8], "r²SCAN+rVV10": [-1.84, 0.13, 12.3, 12.5, 12.6], "optB88-vdW": [-1.51, 0.11, 12.5, 12.7, 12.7], "RPBE": [-1.32, 0.16, 12.0, 12.2, 12.4], "bonds_at_the_saddle": "C–I 2.59 Å", "log10_prefactor": 13.6}, {"step": "CH3CH2I* → C2H4* + H* + I*", "note": "In DFT further bonds parted beyond its top. No minimum was found for CH2CH2I*, whose pieces stand for it.", "rev-vdW-DF2": [-2.09, 0.1, 12.6, 12.7, 12.8], "r²SCAN+rVV10": [-2.39, 0.13, 12.3, 12.5, 12.6], "optB88-vdW": [-1.86, 0.11, 12.5, 12.6, 12.7], "RPBE": [-1.54, 0.17, 12.0, 12.2, 12.3], "bonds_at_the_saddle": "C–H 1.17 Å", "log10_prefactor": 13.6}, {"step": "CH3CH2I* → CH3CH2I(g)", "rev-vdW-DF2": [1.43, 1.43, 1.5, 4.0, 5.7], "r²SCAN+rVV10": [1.64, 1.64, -0.8, 2.1, 4.1], "optB88-vdW": [1.4, 1.4, 1.8, 4.3, 6.0], "RPBE": [0.44, 0.44, 12.0, 12.7, 13.1], "log10_prefactor": 16.6}], "H2*": [{"step": "H2* → 2 H*", "rev-vdW-DF2": [-0.71, 0.04, 13.0, 13.1, 13.1], "r²SCAN+rVV10": [-0.77, 0.02, 13.0, 13.1, 13.1], "optB88-vdW": [-0.67, 0.05, 13.0, 13.1, 13.1], "RPBE": [-0.66, 0.04, 13.0, 13.1, 13.1], "bonds_at_the_saddle": "H–H 1.18 Å", "log10_prefactor": 13.4}, {"step": "H2* → H2(g)", "values": "as above"}], "acac*": [{"step": "acac* → CH3C(O)CHC(CH2)O* + H*", "rev-vdW-DF2": [-0.54, 0.24, 12.0, 12.2, 12.4], "r²SCAN+rVV10": [-0.72, 0.12, 13.0, 13.1, 13.1], "optB88-vdW": [-0.45, 0.34, 11.0, 11.4, 11.7], "RPBE": [-0.41, 0.34, 11.0, 11.4, 11.7], "bonds_at_the_saddle": "C–H 1.43 Å", "log10_prefactor": 14.4}], "CO*": [{"step": "CO* → CO(g)", "values": "as above"}, {"step": "CO* → C* + O*", "rev-vdW-DF2": [-0.25, 2.03, -8.7, -5.1, -2.5], "r²SCAN+rVV10": [-0.44, 2.07, -9.1, -5.4, -2.8], "optB88-vdW": [-0.18, 2.13, -9.8, -5.9, -3.2], "RPBE": [0.21, 2.42, -12.9, -8.5, -5.4], "bonds_at_the_saddle": "C–O 1.77 Å", "log10_prefactor": 12.8}]}, "the_precursor_alone": {"about": "One dose and purge of the precursor on the clean face at 400 °C, in rev-vdW-DF2's simulation.", "gases_given_off_less_taken_up_per_nm2": {"H2(g)": 13, "CO(g)": 11, "Ru(acac)2(CO)2(g)": -1.9}, "left_on_each_nm2": {"C2*": 5.2, "C*": 0.55, "CHC*": 0.12, "CH*": 0.067}, "one_of_its_routes": "Ru(acac)2(CO)2(g) → Ru(s) + 6 CO(g) + 7 H2(g) + 3 C2*", "steps": [{"step": "Ru(acac)2(CO)2(g) → Ru(acac)2(CO)2*", "values": "as above"}, {"step": "Ru(acac)2(CO)2* → Ru(CH3C(O)CHC(CH2)O)(acac)(CO)2* + H*", "values": "as above"}, {"step": "Ru(CH3C(O)CHC(CH2)O)(acac)(CO)2* → Ru(acac)(CO)2* + CH3C(O)CHC(CH2)O*", "values": "as above"}, {"step": "Ru(acac)(CO)2* → Ru(acac)(CO)* + CO*", "values": "as above"}, {"step": "Ru(acac)(CO)* → Ru(acac)* + CO*", "values": "as above"}, {"step": "Ru(acac)* → Ru(CH3C(O)CHC(CH2)O)* + H*", "values": "as above"}, {"step": "Ru(CH3C(O)CHC(CH2)O)* → Ru* + CH3C(O)CHC(CH2)O*", "values": "as above"}, {"step": "CH3C(O)CHC(CH2)O* → CH2C(O)CHC(CH2)O* + H*", "times": "2", "values": "as above"}, {"step": "CH2C(O)CHC(CH2)O* → CH2C(O)CHC(CH)O* + H*", "times": "2", "values": "as above"}, {"step": "CH2C(O)CHC(CH)O* → CH2C(O)CHC(C)O* + H*", "times": "2", "values": "as above"}, {"step": "CH2C(O)CHC(C)O* → CH2C(CH)O* + CCO*", "times": "2", "values": "as above"}, {"step": "CH2C(CH)O* → CH2C(C)O* + H*", "times": "2", "values": "as above"}, {"step": "CH2C(C)O* → CCO* + CH2*", "times": "2", "values": "as above"}, {"step": "CCO* → CO* + C*", "times": "4", "values": "as above"}, {"step": "CO* → CO(g)", "times": "6", "values": "as above"}, {"step": "CH2* → CH* + H*", "times": "2", "values": "as above"}, {"step": "Ru* → Ru(s)", "values": "as above"}, {"step": "CH* + C* → CHC*", "times": "3", "values": "as above"}, {"step": "CHC* → C2* + H*", "times": "3", "rev-vdW-DF2": [0.48, 1.31, 0.7, 2.9, 4.5], "r²SCAN+rVV10": [0.42, 1.31, 0.7, 2.9, 4.5], "optB88-vdW": [0.52, 1.35, 0.3, 2.6, 4.2], "RPBE": [0.55, 1.37, 0.0, 2.4, 4.0], "bonds_at_the_saddle": "C–H 1.60 Å", "log10_prefactor": 14.4}, {"step": "C* + H* → CH*", "values": "as above"}, {"step": "2 H* → H2*, with no saddle by assumption", "times": "7", "values": "as above"}, {"step": "H2* → H2(g)", "times": "7", "values": "as above"}]}, "by_thermodynamics": {"about": "Each reactant's most favourable overall reaction by itself or with the film, whatever its rate, among the calculated solids and this network's gases, by rev-vdW-DF2's free energy at 300 °C.", "Ru(acac)2(CO)2": {"reaction": "Ru(acac)2(CO)2(g) → Ru(s) + 11/2 C(s) + 3 CO2(g) + 7/2 CH4(g)", "electronic energy, and free energy at 200, 300 and 400 °C with each gas at 1 bar, in eV": {"rev-vdW-DF2": [-3.04, -6.67, -7.35, -8.02], "r²SCAN+rVV10": [-2.85, -6.47, -7.16, -7.82], "optB88-vdW": [-2.87, -6.49, -7.18, -7.85], "RPBE": [-3.36, -6.99, -7.67, -8.34]}, "agreement": "The functionals agree on the sign at 300 °C, where they differ by up to 0.51 eV, or 7% of its mean size."}, "CH3CH2I": {"reaction": "CH3CH2I(g) → C(s) + CH4(g) + HI(g)", "electronic energy, and free energy at 200, 300 and 400 °C with each gas at 1 bar, in eV": {"rev-vdW-DF2": [-0.24, -0.93, -1.03, -1.14], "r²SCAN+rVV10": [-0.23, -0.91, -1.02, -1.12], "optB88-vdW": [-0.24, -0.92, -1.03, -1.14], "RPBE": [-0.18, -0.86, -0.97, -1.08]}, "agreement": "The functionals agree on the sign at 300 °C, where they differ by up to 0.06 eV, or 6% of its mean size."}, "H2": "none"}, "decomposition_in_the_gas": {"method": "Single points in Gaussian bases in our DFT code, on PBE0-D3(BJ) structures, for the single steps that a search with the learned potential OrbMol-v2 found likeliest. Saddles have transition-state theory's rates, and bonds that break without one a ceiling, from rejoining at every collision. The rates are for 10 Pa of the vapour in 100 Pa of N2, and are forward ones alone, so less is lost where the products rejoin. Surfaces, chains and routes of several steps aren't counted, and can be far faster. Against 5 measured rates of silanes' and aluminium alkyls' eliminations at high pressure, the rates were off by a mean factor of 18.1 in ωB97M-V, 19.8 in PBE0-D3(BJ) and 86.0 in r²SCAN-D4. As free-energy barriers, in ωB97M-V, 8 differences between them of over 0.2 eV (0.68 on average) were 29% off, and 100% had the right sign. So ωB97M-V missed our pass mark (tenfold, with differences under 50% off and 85% right in sign). No transition metal's rate was checked, nor the slowing at low pressure. These rates aren't in the simulation.", "Ru(acac)2(CO)2": {"fastest_at_400_°C": "Ru(acac)2(CO)2 → Ru(acac)2(CO) + CO", "log10 of a ceiling on the calculated channels' forward rate per second at 200, 300 and 400 °C": {"ωB97M-V": [0.8, 3.8, 5.8], "PBE0-D3(BJ)": [-1.2, 2.2, 4.5], "r²SCAN-D4": [-3.8, 0.0, 2.6], "ωB97M(2)": [-1.1, 2.2, 4.6], "CCSD(T)": [-0.4, 2.8, 5.1]}}, "CH3CH2I": {"fastest_at_400_°C": "CH3CH2I → C2H5 + I", "log10 of a ceiling on the calculated channels' forward rate per second at 200, 300 and 400 °C": {"ωB97M-V": [-9.1, -5.1, -2.4], "PBE0-D3(BJ)": [-9.4, -5.3, -2.5], "r²SCAN-D4": [-8.0, -4.2, -1.5], "ωB97M(2)": [-10.2, -6.0, -3.1], "CCSD(T)": [-10.0, -5.8, -3.0]}}, "H2": {"fastest_at_400_°C": "H2 → 2 H", "log10 of a ceiling on the calculated channels' forward rate per second at 200, 300 and 400 °C": {"ωB97M-V": [-39.8, -31.6, -25.8], "PBE0-D3(BJ)": [-38.0, -30.1, -24.5], "r²SCAN-D4": [-39.4, -31.3, -25.6], "ωB97M(2)": [-39.8, -31.6, -25.8], "CCSD(T)": [-40.2, -31.9, -26.1]}}}}, "simulated_growth": {"about": "Simulated every 25 °C. Growth is the metal's atoms a nm² in the last cycle, and counts from 0.15. It's unlimited, as in chemical vapour deposition, if it's over 30 or if a dose of the precursor by itself still deposits over a quarter as much after 200 to 1,900 s of it, on the shared steps, which lack any traps or routes that this cycle's add. That deposit may then still be changing, by tenfold or more. What one reactant deposits otherwise is named at about that share, and etching is a net loss of the metal. Such rates assume an endless supply of gas. Self-limited growth needn't be saturated, since the cycle may clear the residues that stop a reactant by itself. A window is where growth is self-limited, the metal's share of the deposit is within 9 at.% of the film's, the precursor doesn't go on depositing with its residues, and no foreign solid is named. One is named only if it's favoured at the end of every dose (in unlimited growth, of the precursor's), among the elements and the incomplete set of compounds, nearly all binary, that were calculated. The face also has to hold over one atom a nm² of each of its foreign elements, even if only in whole ligands, so a solid may be favoured within a window too. Of several, the one that gains most for each of its atoms is named, though another may be more stable. All four functionals put every checked deposition from a halide, a carbonyl or RuO4 too far uphill, by about half of its enthalpy's mean size, so a lack of growth, or etching, may be false even where they agree.", "doubt": "The precursor's carbon has no sink in the model's main runs, so any that stays shuts the face, and limits the growth by assumption. A lack of deposition by the precursor alone, or a window's upper end, is therefore no sign that it's stable. In the other limit, if its carbon can also become graphite with no barrier, which may be too easy, the precursor alone first goes on depositing at 175 °C in rev-vdW-DF2. Only bare C atoms and chains become graphite, so any other fragments can jam the face, and delay that by over 100 K.", "rev-vdW-DF2": {"outcomes": {"50 to 150 °C": "no growth of Ru, with solid C favoured", "175 to 650 °C": "self-limited growth, with solid C favoured"}, "°C": [100, 150, 200, 250, 300, 350, 400], "Ru in a cycle": [0.0091, 0.047, 0.37, 0.47, 0.69, 0.96, 1.1], "Ru from the precursor alone, with no sink for its carbon": [0, 0, 0, 0, 0, 0, 0], "Ru from the precursor alone, if its residues can form solids, and its carbon graphite, with no barrier": [0, 0.061, 2.5, 49, 460, 2900, 14000], "C left in broken ligands by its first dose": [12, 14, 18, 14, 12, 12, 11], "at_150_°C_where_the_cycles_give_no_growth": {"left_on_each_nm2": {"CH*": 12, "I*": 6.9, "H*": 0.56, "CCO*": 0.34}, "most_limiting_step": "CH3* + H* → CH4*, in the dose and purge of H2. Its barrier on the bare face is 1.16 eV. Made ten times faster both ways, it raises the growth a few cycles later from 0.047 to 0.27, the most of 17 tried that pile up no residue. Over the last 20 of 200 more cycles the mean growth is 0.28 with that haste, and 0.047 without."}}, "r²SCAN+rVV10": {"outcomes": {"50 to 125 °C": "no growth of Ru, with solid C favoured", "150 to 275 °C": "self-limited growth, with solid C favoured", "300 to 650 °C": "self-limited growth"}, "°C": [100, 150, 200, 250, 300, 350, 400], "Ru in a cycle": [0.012, 0.24, 0.51, 1.0, 1.4, 1.6, 1.6], "Ru from the precursor alone, with no sink for its carbon": [0, 0, 0, 0, 0, 0, 0], "Ru from the precursor alone, if its residues can form solids, and its carbon graphite, with no barrier": [0, 0.011, 0.47, 11, 160, 1400, 8300], "C left in broken ligands by its first dose": [13, 12, 16, 16, 12, 12, 12], "at_125_°C_where_the_cycles_give_no_growth": {"left_on_each_nm2": {"H*": 7.7, "I*": 6.9, "CH*": 6.7, "CO*": 4.8}}}, "optB88-vdW": {"outcomes": {"50 to 150 °C": "no growth of Ru, with solid C favoured", "175 to 650 °C": "self-limited growth, with solid C favoured"}, "°C": [100, 150, 200, 250, 300, 350, 400], "Ru in a cycle": [0.025, 0.094, 0.41, 0.55, 1.0, 1.3, 1.4], "Ru from the precursor alone, with no sink for its carbon": [0, 0, 0, 0, 0, 0, 0], "Ru from the precursor alone, if its residues can form solids, and its carbon graphite, with no barrier": [0, 0.21, 8.0, 130, 960, 4900, 22000], "C left in broken ligands by its first dose": [12, 15, 17, 12, 12, 11, 11], "at_150_°C_where_the_cycles_give_no_growth": {"left_on_each_nm2": {"CH*": 9.6, "I*": 6.9, "CCO*": 0.77, "CHC*": 0.64}, "most_limiting_step": "CH3* + H* → CH4*, in the dose and purge of H2. Its barrier on the bare face is 1.06 eV. Made ten times faster both ways, it raises the growth a few cycles later from 0.094 to 0.51, the most of 20 tried that pile up no residue. Over the last 20 of 200 more cycles the mean growth is 0.51 with that haste, and 0.094 without."}}, "RPBE": {"outcomes": {"50 to 625 °C": "no growth of Ru, with solid C favoured", "650 °C": "no growth of Ru"}, "°C": [100, 150, 200, 250, 300, 350, 400], "Ru in a cycle": [0, 0, 0, 0, 0, 0, 0], "Ru from the precursor alone, with no sink for its carbon": [0, 0, 0, 0, 0, 0, 0], "Ru from the precursor alone, if its residues can form solids, and its carbon graphite, with no barrier": [0, 0, 0, 0, 0, 0, 0], "C left in broken ligands by its first dose": [0, 0, 0, 0, 0, 0, 0], "at_400_°C_where_the_cycles_give_no_growth": {"left_on_each_nm2": {"I*": 4.4, "C*": 2.7}, "most_limiting_step": "Ru(acac)2(CO)2* → Ru(CH3C(O)CHC(CH2)O)(acac)(CO)2* + H*, in the dose and purge of Ru(acac)2(CO)2. Its barrier on the bare face is 0.06 eV. Made ten times faster both ways, it raises the growth a few cycles later from 5.1e-08 to 9.4e-08, the most of 59 tried that pile up no residue. Over the last 20 of 200 more cycles the mean growth is 9.4e-08 with that haste, and 5.1e-08 without."}}, "rev-vdW-DF2, if every adsorbate crowds every other": {"50 to 225 °C": "no growth of Ru, with solid C favoured", "250 to 500 °C": "no growth of Ru", "525 °C": "self-limited growth", "550 to 650 °C": "self-limited growth, with solid C favoured"}, "rev-vdW-DF2, if a metal atom can join or leave the film with one halogen, as at a kink": {"50 to 150 °C": "no growth of Ru, with solid C favoured", "175 to 650 °C": "self-limited growth, with solid C favoured"}}, "one_simulated_cycle": {"about": "Cycle 4 of rev-vdW-DF2's simulation at 300 °C, on each nm². Only the largest amounts are given.", "doses": [{"dose": "Ru(acac)2(CO)2", "gases_given_off_less_taken_up": {"CO(g)": 4.1, "H2(g)": 3.8, "Ru(acac)2(CO)2(g)": -0.69}, "left_after_its_purge": {"I*": 6.9, "CHC*": 2.5, "C2*": 2.5, "CH*": 1.9, "C*": 0.15}}, {"dose": "CH3CH2I", "gases_given_off_less_taken_up": {"H2(g)": 0.58, "CH3CH2I(g)": -0.23, "C2H4(g)": 0.21, "I2(g)": 0.11}, "left_after_its_purge": {"I*": 6.9, "C2*": 3.2, "CHC*": 2.1, "CH*": 1.5, "C*": 0.11}}, {"dose": "H2", "gases_given_off_less_taken_up": {"H2(g)": -5.6, "CH4(g)": 2.0, "C2H4(g)": 1.1}, "left_after_its_purge": {"I*": 6.9, "C2*": 1.5, "CHC*": 1.4, "C*": 1.1, "CH*": 0.95}}]}, "simulated_window_up_to_400_°C": {"rev-vdW-DF2": "none", "r²SCAN+rVV10": "300 to 400 °C", "optB88-vdW": "none", "RPBE": "none", "agreement": "The functionals disagree on whether there is one.", "rev-vdW-DF2, if every adsorbate crowds every other": "none", "rev-vdW-DF2, if a metal atom can join or leave the film with one halogen, as at a kink": "none", "what the precursor's own deposition leaves of each window if its carbon can also become graphite with no barrier": {"r²SCAN+rVV10": "none"}, "self-limited growth, without the window's other conditions": {"rev-vdW-DF2": "175 to 400 °C", "r²SCAN+rVV10": "150 to 400 °C", "optB88-vdW": "175 to 400 °C", "RPBE": "none"}}}